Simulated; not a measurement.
{"formula": "Y12Ni6Pd", "space_group": "Im-3", "property": "plasma frequency and Fermi velocity", "method": {"name": "r²SCAN", "program": "The DFT code and BoltzTraP2 26.3.1", "known_error": "In our tests on 28 metals, its plasma frequencies missed the measured ones by 13% in the median and were mostly too high, most of all in the magnets Fe and FeSn, at 1.7 and 2.6 times the measured."}, "notes": ["BoltzTraP2 interpolated the bands from 1471 irreducible k-points. The sums over the Fermi surface are at 300 K, without spin–orbit coupling. The plasma frequency is Drude's, unscreened. All electrons are taken to have one mean free path λ, which isn't calculated. Correlations that make electrons heavier are left out.", "These are the figures of the magnetic order that is given, and can change much with that order."], "caution": "The crystal's structure or ground state is in some doubt; see the notes after the results.", "structure": {"cell": {"a": 9.64}, "sites": [["Y", "24g", 0, 0.1865, 0.3008], ["Ni", "12e", 0.1227, 0, 0.5], ["Pd", "2a", 0, 0, 0]], "relaxed_in": "r²SCAN", "starting_structure": "a calculated one from the Alexandria database"}, "values": {"plasma_frequency_eV": 1.4, "rms_fermi_velocity_1e5_m_per_s": 1.34, "resistivity_times_mean_free_path_1e-16_ohm_m2": 38.0, "spin_polarisation_of_current_percent": -15}, "ground_state": {"method": "r²SCAN", "program": "dft", "energy_above_hull_meV_per_atom": 39, "magnetic_order": "ferromagnetic", "kind_of_order_is_decided_in_this_method": false}, "notes_on_the_results": {"notes": ["The mean plasma frequency is 0.91 eV for the majority spin and 1.06 eV for the minority spin, which add in squares. In these sums the two spins have 0.48 and 0.51 states per eV and atom, with root-mean-square velocities of 1.25 and 1.41 × 10⁵ m/s. With one relaxation time, the current's spin polarisation is 15%, in favour of the minority spin.", "The remaining notes are on the crystal's structure and ground state.", "The magnetic order is undecided, since the lowest states are too close to rank with confidence. DFT often gives a metal weak moments that the real one lacks, so this one's may not be real."]}, "run_times": {"this_property": ["r²SCAN single point with band energies, 16 runs (19 atoms, 6×6×6 k-mesh, spin-polarised): from 41 s (bands at 18 k-points) to 3.4 min (bands at 320 k-points) on 16 vCPUs, summing to 29 min.", "BoltzTraP2, band interpolation and Boltzmann transport, 6 runs (19 atoms): from 4 s (25 bands, 18 irreducible k-points) to 30 s (26 bands, 1,471 irreducible k-points) on 4 vCPUs (AMD EPYC), summing to 59 s.", "Together these used 7.7 vCPU-hours."]}}